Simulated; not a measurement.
{"material": "amorphous Hf₅₁Mg₂₆Lu₂₃ oxide", "family": "amorphous high-κ oxides", "design": {"base": "Hf", "second": "Lu", "second_percent": 23, "third": "Mg", "third_percent": 26, "fourth": null, "fourth_percent": 0, "nitrogen": 0}, "nominal_atomic_percent": {"Hf": 19.43, "Lu": 8.76, "Mg": 9.9, "O": 61.9}, "method": "One cell of this glass, which learned potentials quenched from the melt and DFT then relaxed. One cell's values scatter about the glass's. Springs kept the hot anions from pairing. So fast a quench leaves more disorder than a real glass has, and the composition may really crystallise or unmix. VASP then calculated the cells in r²SCAN+rVV10 at one k-point, without spin. A cell counts as relaxed if no force is over 0.15 eV/Å. A learned potential proposes how the ions follow a strain or a field, and directions in which it slides are pinned. That can leave one cell's modulus a fifth too high. The moduli are Voigt's averages, an upper bound. Neighbours are counted within 1.32 times the cation's usual distance to its three nearest anions, and their means are over the cations. The mean bond length averages each kind of bond's median. The formation energy is from the elements' crystals and molecules, whose runs had their own cutoff and k-meshes, with no correction. The electrons' responses are plain r²SCAN's. The spectrum is of independent electrons on a finer mesh, with the empty bands raised by HSE06's shift. Tauc's line is fitted where α is 30,000 to 200,000 per cm, and no gap is given where it ends well below the cells' lowest transitions. The index is at 633 nm, from ε∞ in a finite field, with that spectrum's dispersion.", "check_against_measurements": {"summary": "Against measurements on dense films and bulk glasses of oxides and oxynitrides, this method's mean error, and its root-mean-square error in a change, were: density 1% low and 5% (45 cases); Young's modulus 18% low and 21% (29 cases); index 1% high and 3% (34 cases); dielectric constant κ 3% low and 37% (76 cases); Tauc gap 13% low and 23% (31 cases, and 1 with no value). Over amorphous materials of all sorts, they were 1% high and 2% for 50 bond lengths, and 1% high and 13% for 53 coordination numbers. No formation energy or thermal conductivity was compared.", "properties": {"density": {"bar": "met", "least_change_taken_as_resolved": "12%"}, "Young's modulus": {"bar": "missed, with an error in a change of 21% (23% among films), against a bar of 11% and 64% for predicting no change", "least_change_taken_as_resolved": "26%"}, "refractive index": {"bar": "missed, with an error in a change of 4.1% among films, against a bar of 3.5% and 19% for predicting no change", "least_change_taken_as_resolved": "7%"}, "dielectric constant κ": {"bar": "missed, with an error in a change of 37% (45% among films), against a bar of 15% and 90% for predicting no change", "least_change_taken_as_resolved": "57%"}, "Tauc gap": {"bar": "missed, with an error in a change of 23%, against a bar of 9% and 39% for predicting no change", "least_change_taken_as_resolved": "26%"}, "mean bond length": {"bar": "missed, with an error in a change of 2.7% among films, against a bar of 2% and 22% for predicting no change", "least_change_taken_as_resolved": "4%"}, "mean coordination number": {"bar": "missed, with an error in a change of 13% (15% among films), against a bar of 10% and 69% for predicting no change", "least_change_taken_as_resolved": "17%"}}}, "atoms_in_the_cell": {"Hf": 19, "Lu": 8, "Mg": 10, "O": 60}, "density_g_per_cm3": 8.107, "youngs_modulus_gpa": 128.912, "mean_coordination": 5.703, "mean_bond_length_angstrom": 2.103, "formation_energy_ev_per_atom": -3.564, "static_dielectric_constant": 14.925, "refractive_index": 1.971, "tauc_gap_ev": 5.477, "bulk_modulus_gpa": 99.806, "shear_modulus_gpa": 50.171, "electronic_dielectric_constant": 3.781, "hse06_gap_between_levels_at_gamma_ev": 5.107, "failures": [], "structure_from_the_learned_potential": {"cubic_cell_side_angstrom": 10.722, "positions_angstrom": {"Hf": [[2.471, 2.725, 8.502], [10.381, 4.3, 8.44], [7.554, 10.286, 8.239], [8.666, 5.173, 5.921], [4.707, 8.75, 10.148], [3.163, 0.621, 5.188], [7.964, 10.202, 2.39], [0.549, 9.278, 4.96], [7.028, 7.751, 5.075], [0.526, 3.728, 0.977], [0.365, 0.772, 2.707], [1.594, 6.089, 6.383], [7.45, 6.785, 8.683], [3.955, 4.944, 0.417], [8.878, 2.953, 3.156], [7.454, 4.358, 10.689], [4.03, 3.622, 5.34], [2.372, 0.623, 0.173], [4.337, 6.539, 3.909]], "Lu": [[6.513, 0.477, 5.111], [5.59, 1.45, 0.2], [1.262, 10.338, 7.892], [4.182, 8.778, 6.958], [2.041, 8.311, 1.696], [4.737, 5.527, 7.773], [9.863, 8.869, 0.049], [10.035, 6.815, 2.733]], "Mg": [[9.007, 1.61, 10.412], [6.891, 3.012, 7.824], [5.079, 9.472, 2.367], [3.209, 3.126, 2.581], [9.499, 1.545, 7.048], [0.909, 3.117, 5.502], [7.005, 7.071, 1.466], [2.055, 7.379, 9.208], [6.383, 4.559, 2.902], [10.216, 7.6, 7.96]], "O": [[10.72, 4.876, 5.832], [9.159, 5.956, 7.917], [2.689, 4.119, 6.887], [4.688, 10.113, 5.366], [7.846, 4.141, 4.393], [0.487, 2.713, 7.441], [3.664, 9.94, 0.866], [6.546, 4.908, 8.931], [3.094, 6.955, 7.472], [0.393, 7.713, 6.253], [7.071, 9.24, 6.52], [2.292, 4.658, 1.576], [0.56, 8.705, 9.105], [5.458, 3.843, 6.682], [10.487, 10.61, 6.309], [6.151, 0.326, 1.882], [5.855, 5.423, 0.997], [6.359, 6.539, 3.404], [8.604, 8.199, 1.9], [4.858, 1.843, 4.816], [3.182, 9.378, 8.848], [7.13, 2.455, 9.845], [0.966, 7.831, 3.538], [5.95, 10.341, 9.418], [0.362, 7.293, 0.903], [3.369, 7.101, 10.71], [0.889, 10.141, 1.088], [5.014, 7.301, 5.576], [7.297, 1.183, 6.96], [10.003, 2.105, 1.463], [1.247, 1.1, 9.387], [1.833, 10.622, 3.786], [9.46, 3.825, 10.232], [7.071, 6.284, 6.627], [5.525, 7.568, 8.619], [9.925, 10.066, 3.457], [7.48, 3.424, 1.751], [9.175, 0.596, 8.744], [2.856, 5.621, 4.89], [8.063, 6.322, 10.574], [2.489, 2.587, 4.42], [4.52, 3.114, 1.114], [8.825, 6.888, 4.711], [10.543, 2.219, 4.097], [3.717, 1.633, 9.771], [2.788, 1.317, 7.005], [2.296, 9.555, 6.082], [3.776, 4.372, 9.28], [1.209, 3.753, 9.802], [0.878, 5.949, 8.339], [3.789, 8.08, 2.907], [5.933, 8.478, 0.904], [4.597, 4.438, 3.57], [8.723, 10.617, 0.621], [10.077, 4.657, 2.343], [6.723, 9.306, 3.793], [8.741, 3.511, 7.227], [8.545, 8.516, 8.849], [7.994, 1.192, 3.627], [1.827, 2.005, 1.571]]}}, "structure_relaxed_by_dft": {"cubic_cell_side_angstrom": 10.708, "positions_angstrom": {"Hf": [[2.51, 2.732, 8.498], [10.39, 4.291, 8.413], [7.535, 10.279, 8.235], [8.647, 5.157, 5.927], [4.711, 8.76, 10.174], [3.145, 0.63, 5.158], [7.922, 10.156, 2.376], [0.557, 9.271, 4.94], [6.997, 7.716, 5.094], [0.53, 3.724, 0.955], [0.34, 0.756, 2.679], [1.607, 6.088, 6.382], [7.449, 6.768, 8.693], [3.95, 4.954, 0.417], [8.861, 2.937, 3.126], [7.459, 4.346, 10.664], [4.003, 3.615, 5.342], [2.375, 0.626, 0.173], [4.335, 6.495, 3.908]], "Lu": [[6.492, 0.48, 5.07], [5.609, 1.446, 0.24], [1.236, 10.35, 7.889], [4.224, 8.811, 6.942], [2.041, 8.303, 1.681], [4.762, 5.552, 7.72], [9.83, 8.853, 0.044], [10.018, 6.79, 2.732]], "Mg": [[9.019, 1.599, 10.37], [6.88, 2.997, 7.815], [5.039, 9.471, 2.455], [3.196, 3.129, 2.573], [9.476, 1.543, 7.013], [0.874, 3.116, 5.471], [6.974, 7.065, 1.476], [2.078, 7.387, 9.186], [6.37, 4.528, 2.894], [10.221, 7.573, 7.949]], "O": [[10.702, 4.874, 5.851], [9.148, 5.94, 7.913], [2.703, 4.154, 6.899], [4.65, 10.06, 5.206], [7.851, 4.131, 4.377], [0.505, 2.703, 7.413], [3.656, 9.939, 0.907], [6.554, 4.889, 8.918], [3.092, 6.997, 7.453], [0.405, 7.717, 6.243], [6.926, 9.216, 6.559], [2.283, 4.659, 1.568], [0.568, 8.698, 9.091], [5.461, 3.819, 6.66], [10.468, 10.613, 6.266], [6.092, 0.352, 1.985], [5.851, 5.423, 0.999], [6.359, 6.509, 3.427], [8.59, 8.176, 1.893], [4.837, 1.839, 4.803], [3.188, 9.397, 8.874], [7.146, 2.44, 9.819], [0.977, 7.813, 3.536], [5.948, 10.342, 9.439], [0.359, 7.26, 0.89], [3.374, 7.105, 0.009], [0.861, 10.13, 1.054], [4.988, 7.25, 5.595], [7.289, 1.173, 6.947], [9.988, 2.096, 1.434], [1.247, 1.142, 9.382], [1.825, 10.606, 3.75], [9.459, 3.836, 10.208], [7.041, 6.255, 6.646], [5.529, 7.565, 8.651], [9.899, 10.026, 3.435], [7.444, 3.383, 1.727], [9.202, 0.569, 8.71], [2.837, 5.588, 4.871], [8.058, 6.321, 10.58], [2.47, 2.578, 4.421], [4.516, 3.121, 1.115], [8.813, 6.89, 4.742], [10.528, 2.213, 4.067], [3.733, 1.635, 9.774], [2.838, 1.336, 6.999], [2.296, 9.577, 6.08], [3.806, 4.377, 9.266], [1.23, 3.77, 9.772], [0.886, 5.957, 8.329], [3.788, 8.02, 2.893], [5.949, 8.532, 0.961], [4.585, 4.411, 3.56], [8.651, 10.612, 0.598], [10.046, 4.632, 2.33], [6.748, 9.263, 3.815], [8.73, 3.496, 7.215], [8.538, 8.508, 8.819], [8.01, 1.169, 3.606], [1.824, 2.002, 1.571]]}}, "run_times": ["melt and quench on the learned potential PET-MAD-S 1.6 (with VASP's single points, to correct its pressure), 6 runs (97 to 102 atoms): 7,687 to 12,586 s each on 4 vCPUs (AMD EPYC).", "r²SCAN+rVV10 relaxation in VASP, 6 runs (97 to 102 atoms): 1,130 to 5,056 s each on 16 vCPUs (AMD EPYC).", "r²SCAN response to a field in VASP, 4 runs (97 to 102 atoms): 2,420 to 4,244 s each on 16 vCPUs (AMD EPYC).", "r²SCAN+rVV10 force constants in VASP, 4 runs (97 to 102 atoms): 1,100 to 1,847 s each on 16 vCPUs (AMD EPYC).", "r²SCAN+rVV10 elastic constants in VASP, 5 runs (97 to 102 atoms): 1,272 to 3,055 s each on 16 vCPUs (AMD EPYC, Intel Xeon).", "HSE06 levels in VASP, 4 runs (97 to 102 atoms): 384 to 939 s each on 16 vCPUs (AMD EPYC).", "r²SCAN optical spectrum in VASP, 4 runs (97 to 102 atoms): 591 to 1,731 s each on 16 vCPUs (AMD EPYC, Intel Xeon).", "r²SCAN+rVV10 elastic constants in VASP, with no result: 2,591 s on 16 vCPUs (AMD EPYC)."]}